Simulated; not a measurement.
{"formula": "YSc2Mg", "space_group": "I4/mmm", "property": "magnetic ground state among collinear orders", "method": {"name": "r²SCAN", "program": "dft", "known_error": "On metals with no moment on V to Ni or in an f shell in our tests, it told rightly whether a magnet has a net moment or is an antiferromagnet in 4 of 7, gave moments to 7 of 18 that have no magnetic order, and made weak magnets' moments several times too large. Its competing phases and elements may have used any of our builds. Put on one zero, their energies agreed within 0.13 meV per atom in nine of ten, but about one magnetic run in fifty ended in another state."}, "notes": ["The moments are spins alone, and a site's is that within a sphere whose radius is about 0.4 of its atom's shortest bond.", "A label such as Sc2 counts that element's sites, in the structure's order.", "r²SCAN can give a metal moments that are too large, or that the real one lacks, and can choose the wrong order."], "caution": "Some of these results are doubtful; see the notes after them.", "structure": {"cell": {"a": 4.933, "c": 17.363}, "sites": [["Y", "4e", 0, 0, 0.127], ["Sc", "4c", 0, 0.5, 0], ["Sc", "4e", 0, 0, 0.376], ["Mg", "4d", 0, 0.5, 0.25]], "relaxed_in": "r²SCAN", "starting_structure": "a calculated one from the Alexandria database"}, "values": {"magnetic_order": "antiferromagnetic", "kind_of_order_is_decided_in_this_method": true, "net_moment_μB_per_formula_unit": 0.0, "site_moments_μB": {"Y": [0.28, -0.28], "Sc2": [0.43, -0.43]}, "list_of_orders": [{"order": "parallel spins (0.5 μB on Sc)", "energy_meV_per_magnetic_atom": 0}, {"order": "the ground state's order (spins opposed in none of the Sc2–Y pairs at 4.33 Å, all of the Sc2–Sc2 pairs at 4.48 Å and none of the Y–Y pairs at 4.90 Å)", "energy_meV_per_magnetic_atom": 0.9}, {"order": "spins opposed in all of the Sc2–Y pairs at 4.33 Å, all of the Sc2–Sc2 pairs at 4.48 Å and none of the Y–Y pairs at 4.90 Å", "energy_meV_per_magnetic_atom": 2.8}]}, "ground_state": {"method": "r²SCAN", "program": "dft", "energy_above_hull_meV_per_atom": 58}, "notes_on_the_results": {"notes": ["By their coarse meshes of k-points, the list's energies can be several meV off.", "Spins are parallel out to 3.49 Å, and opposed in all of the Sc2–Sc2 pairs at 4.31 Å and in none of the Sc2–Y pairs at 4.32 Å. The spins form (001) layers 4.4 Å apart, two up and two down.", "This is the lowest state found from 27 collinear starts. The list's distances and energies, per magnetic atom, are from rougher runs with fewer k-points, on the structure relaxed from parallel spins. With the two compared states relaxed and with the full k-points, this state lies 8.2 meV per magnetic atom below parallel spins. The list leaves out further states, from +8.9 up. The atoms that count as magnetic here are all of the Y and half of the Sc."]}}